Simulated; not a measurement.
{"formula": "Sr3CuRhO6", "space_group": "C2/c", "property": "effective masses", "method": {"name": "r²SCAN without spin–orbit coupling or phonons, as the bare bands' conductivity masses, averaged over each edge's carriers at 300 K", "program": "The DFT code and BoltzTraP2 26.3.1", "known_error": "We have no test on magnets or on bands as narrow as its electrons' and holes', whose masses depend strongly on the functional, and whose real carriers often hop as small polarons."}, "notes": ["A carrier's mass is the harmonic mean over directions.", "The distance to the next band is the least at one k-point, among the states within 0.1 eV of the edge.", "A density-of-states mass is that of one band with both spins which would hold as many carriers.", "The moments are held in their order, which a real crystal may have lost at 300 K. Another order, even of nearly the same energy, can halve or double a heavy mass.", "Coordinates of k are in the reciprocal axes of the conventional cell.", "The remaining notes are on the crystal's structure and ground state.", "r²SCAN can choose the wrong magnetic order, or give one to a crystal that really has none."], "caution": "Some of these results are doubtful; see the notes after them.", "values": {"electron_mass_mₑ": 7.2, "electron_masses_by_direction_mₑ": {"at 15° from the normal to the bc plane": 4.9, "at 15° from c": 7.4, "along b": 13}, "electron_density_of_states_mass_mₑ": 5.4, "effective_density_of_conduction_states_at_300_K_per_cm3": 3.1e+20, "conduction_bottom_at": "near k = (0.12, 0, 0.14)", "distance_to_the_next_conduction_band_of_its_spin_eV": 0.0, "distance_to_the_conduction_bottom_of_the_other_spin_eV": 0.74, "hole_mass_mₑ": 5.1, "hole_masses_by_direction_mₑ": {"along b": 3.3, "at 21° from the normal to the bc plane": 5.8, "at 21° from c": 8.8}, "hole_density_of_states_mass_mₑ": 3.6, "effective_density_of_valence_states_at_300_K_per_cm3": 1.7e+20, "valence_top_at": "zone-boundary point k = (0, 1, 0)", "distance_to_the_next_valence_band_of_its_spin_eV": 0.02, "distance_to_the_valence_top_of_the_other_spin_eV": 0.21}, "structure": {"cell": {"a": 9.214, "b": 9.7, "c": 6.709, "beta": 91.97}, "sites": [["Sr", "4e", 0, 0.1044, 0.25], ["Sr", "8f", 0.1869, 0.4249, 0.3759], ["Cu", "4e", 0, 0.6907, 0.25], ["Rh", "4c", 0.25, 0.25, 0], ["O", "8f", 0.0574, 0.3403, 0.0355], ["O", "8f", 0.1447, 0.0766, 0.9295], ["O", "8f", 0.211, 0.3167, 0.7139]], "relaxed_in": "r²SCAN", "starting_structure": "a calculated one from the Materials Project"}, "ground_state": {"method": "r²SCAN", "program": "dft", "energy_above_hull_meV_per_atom": 0, "magnetic_order": "ferrimagnetic"}, "notes_on_the_results": {"notes": ["HSE06 puts the conduction bottom at Γ, so the electrons' masses may differ from these.", "The gap of these bands, 0.20 eV, is well under HSE06's, 1.52, but HSE06 can overstate the gaps of such compounds, so either may be the nearer.", "The real crystal may be a metal, without these band edges.", "The remaining notes are on the crystal's structure and ground state.", "Without a U, the gap in r²SCAN of a compound with moments on an open d shell can be several times too narrow.", "The ground state leaves out spin–orbit coupling, which is strong on Rh, and can change or remove the moments, and with them the order and any gap."]}, "run_times": {"this_property": ["r²SCAN single point with band energies, 6 runs (22 atoms, 360 k-points, spin-polarised): from 59 s (bands at 55 k-points) to 93 s (bands at 320 k-points) on 16 vCPUs (AMD EPYC), summing to 7.1 min.", "BoltzTraP2, band interpolation and Boltzmann transport (22 atoms, 9 bands, 472 irreducible k-points): 7 s on 4 vCPUs (AMD EPYC).", "Together these used 1.9 vCPU-hours."]}}